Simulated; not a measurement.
{"formula": "VMnRu2", "space_group": "Fm-3m", "property": "magnetic ground state among collinear orders", "method": {"name": "r²SCAN", "program": "dft", "known_error": "On metals of V to Ni other than oxides and halides in our tests, it told rightly whether a magnet has a net moment or is an antiferromagnet in 82 of 96, made strong magnets' net moments 14% too large on average, and gave moments to 13 of 22 that have no magnetic order. Its competing phases and elements may have used any of our builds. Put on one zero, their energies agreed within 0.13 meV per atom in nine of ten, but about one magnetic run in fifty ended in another state."}, "notes": ["The moments are spins alone, and a site's is that within a sphere whose radius is about 0.4 of its atom's shortest bond.", "The polarisation is averaged over about 0.1 eV.", "Moments that are too large can reverse the polarisation's sign, as they do in iron.", "In our tests r²SCAN made most magnetic metals' net moments too large, a few by over half. A weak moment can be several times too large, and even a large one may not be real."], "caution": "Some of these results are doubtful; see the notes after them.", "values": {"magnetic_order": "ferromagnetic", "kind_of_order_is_decided_in_this_method": true, "net_moment_μB_per_formula_unit": 4.06, "magnetisation_T": 0.88, "site_moments_μB": {"V": 0.44, "Mn": 3.56}, "spin_polarisation_at_fermi_level_percent": 84, "list_of_orders": [{"order": "parallel spins", "energy_meV_per_magnetic_atom": 0}, {"order": "spins opposed in half of the Mn–Mn pairs at 4.23 Å and all at 5.99 Å", "energy_meV_per_magnetic_atom": 21}, {"order": "spins opposed in 1/4 of the Mn–Mn pairs at 4.23 Å and half at 5.99 Å", "energy_meV_per_magnetic_atom": 37}, {"order": "spins opposed in 2/3 of the Mn–Mn pairs at 4.23 Å and 1/3 at 5.99 Å", "energy_meV_per_magnetic_atom": 75}]}, "structure": {"cell": {"a": 5.989}, "sites": [["V", "4a", 0, 0, 0], ["Mn", "4b", 0.5, 0.5, 0.5], ["Ru", "8c", 0.25, 0.25, 0.25]], "relaxed_in": "r²SCAN", "starting_structure": "a calculated one from the Open Quantum Materials Database"}, "ground_state": {"method": "r²SCAN", "program": "dft", "energy_above_hull_meV_per_atom": 0}, "notes_on_the_results": {"notes": ["By their coarse meshes of k-points, the list's energies can be several meV off.", "This is the lowest state found from six collinear starts. The list's distances and energies, per Mn, are from rougher runs with fewer k-points, on the structure relaxed from parallel spins. With the two compared states relaxed and with the full k-points, the best other state lies 20 meV per Mn higher. The list leaves out further states, from +116 up."]}}